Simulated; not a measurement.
{"formula": "Zr2NiRuSb2", "space_group": "I-42d", "property": "elastic stiffness", "method": {"name": "r²SCAN, from the stresses under strains of about 1% with the atoms relaxed, at 0 K", "program": "dft", "known_error": "In our tests of r²SCAN on semiconductors and insulators without moments, the bulk modulus was typically 6% from the measured one (167 crystals), and the shear modulus 4%, mostly too high (57)."}, "notes": ["The constants are the independent ones, in Voigt's notation, with x along a and y in the plane of a and b.", "The first three moduli are a polycrystal's, as Hill's means of Reuss's and Voigt's bounds, and they give the sound speeds and the Debye temperature. The hydrostatic bulk modulus is a single crystal's, in the limit of zero pressure. The minimum conductivity is Cahill's estimate of what vibrations alone would carry in the same solid fully disordered, at high temperature, and isn't the crystal's.", "An elastically stable crystal can still have unstable vibrations.", "The values leave out spin–orbit coupling."], "caution": "The crystal's structure or ground state is in some doubt; see the notes after the results.", "values": {"bulk_modulus_GPa": 142, "shear_modulus_GPa": 73.3, "young_modulus_GPa": 187, "poisson_ratio": 0.28, "elastically_stable": true, "elastic_constants_GPa": {"C11": 248, "C12": 88.6, "C13": 88.6, "C33": 247, "C44": 69.5, "C66": 68.9}, "density_g_per_cm3": 8.11, "hydrostatic_bulk_modulus_GPa": 142, "bulk_modulus_bounds_GPa": [142, 142], "shear_modulus_bounds_GPa": [73.1, 73.4], "universal_anisotropy_index": 0.02, "bulk_over_shear_modulus": 1.93, "young_moduli_along_x_y_z_GPa": [202, 202, 200], "linear_compressibilities_along_x_y_z_per_TPa": [2.34, 2.34, 2.37], "longitudinal_sound_speed_km_per_s": 5.43, "transverse_sound_speed_km_per_s": 3.01, "mean_sound_speed_km_per_s": 3.35, "debye_temperature_K": 367, "minimum_lattice_thermal_conductivity_W_per_m_K": 0.86}, "structure": {"cell": {"a": 6.215, "c": 12.415}, "sites": [["Zr", "8d", 0.2473, 0.25, 0.125], ["Ni", "4a", 0, 0, 0], ["Ru", "4b", 0, 0, 0.5], ["Sb", "8d", 0.7535, 0.25, 0.125]], "relaxed_in": "r²SCAN", "starting_structure": "a calculated one from the Open Quantum Materials Database"}, "ground_state": {"method": "r²SCAN", "program": "dft", "energy_above_hull_meV_per_atom": 0, "magnetic_order": "none"}, "notes_on_the_results": {"notes": ["The remaining notes are on the crystal's structure and ground state.", "Without spin–orbit coupling, a narrow gap in r²SCAN of a compound of Sb, Te, Hg or Tl can be too wide as well as too narrow."]}, "run_times": {"this_property": ["r²SCAN relaxation in a fixed cell for the elastic constants, 4 runs (12 atoms, 245 k-points, 4 steps): 34 to 69 s each on 16 vCPUs (AMD EPYC), summing to 3.2 min."]}}